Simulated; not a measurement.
{"formula": "Li2CuP4O12", "space_group": "P-1", "property": "refractive index and optical absorption", "method": {"name": "r²SCAN by independent particles, moved to HSE06's gap, without excitons, local fields, phonons or spin–orbit coupling", "program": "dft", "known_error": "We have no test on magnets, and in our tests on 54 other crystals with direct gaps over 1.2 eV, it missed the refractive index measured below the gap by 3% on average."}, "notes": ["In a magnet one shift for all transitions is crude, and those within an ion's own shell, which colour many such crystals, are missing.", "The onsets share the error of HSE06's gap. In our tests on nine magnetic oxides of copper, HSE06's gap was always wider than the measured one, by 1.4 eV on average.", "Coordinates of k are in the reciprocal axes of the conventional cell.", "The remaining notes are on the crystal's structure and ground state.", "r²SCAN can choose the wrong magnetic order, or give one to a crystal that really has none."], "caution": "The crystal's structure or ground state is in some doubt; see the notes after the results.", "structure": {"cell": {"a": 5.175, "b": 6.902, "c": 7.05, "alpha": 107.83, "beta": 94.59, "gamma": 107}, "sites": [["Li", "2i", 0.3433, 0.2766, 0.4332], ["Cu", "1a", 0, 0, 0], ["P", "2i", 0.1346, 0.5774, 0.7707], ["P", "2i", 0.3315, 0.7912, 0.207], ["O", "2i", 0.0348, 0.274, 0.2011], ["O", "2i", 0.0586, 0.6612, 0.265], ["O", "2i", 0.2804, 0.9911, 0.1896], ["O", "2i", 0.3017, 0.5623, 0.6102], ["O", "2i", 0.3297, 0.6386, 0.9833], ["O", "2i", 0.4176, 0.178, 0.6583]], "relaxed_in": "r²SCAN", "starting_structure": "a calculated one from the Alexandria database"}, "values": {"refractive_index_at_long_wavelengths": 1.58, "electronic_permittivity": 2.49, "refractive_index_at_589_nm": 1.59, "refractive_index_at_589_nm_by_polarisation": {"at 52° from a": 1.54, "at 47° from c": 1.59, "at 38° from a": 1.64}, "birefringence_at_long_wavelengths": 0.084, "birefringence_at_589_nm": 0.095, "abbe_number": 59, "onset_of_direct_absorption_at_1_per_μm_eV": 4.75, "onset_above_band_gap_eV": 0.4, "onset_of_direct_absorption_at_10_per_μm_eV": 5.16, "direct_absorption_at_589_nm_per_μm": 0, "efficiency_of_an_ideal_solar_cell_0.5_μm_thick_by_direct_absorption_percent": 0.0}, "ground_state": {"method": "r²SCAN", "program": "dft", "energy_above_hull_meV_per_atom": 9, "magnetic_order": "ferromagnetic", "kind_of_order_is_decided_in_this_method": false}, "notes_on_the_results": {"notes": ["Every transition is moved up by 2.28 eV, which makes the least direct gap 4.71 eV, as in HSE06. The band gap in HSE06 is 4.36 eV, and without a phonon or the flip of a spin nothing is absorbed between the two.", "The transition across r²SCAN's least direct gap, at the zone-boundary point k = (0, 0.5, 0), is forbidden or nearly so: its Kane energy 2|p|²/m is under 0.01 eV. No transition at that point up to 3.0 eV higher has a mean Kane energy of 1 eV.", "Some polarisation reaches 1 per μm at 4.73 eV, and at 5.47 eV all of them do, a spread of 0.74 eV. The first polarisation lies at 42° from b and the last at 43° from a, 89° apart.", "Up to 12 eV, the mean ε₂, smoothed by 0.1 eV, has peaks of 0.93 at 5.3 eV, 0.52 at 6.5 eV and 0.26 at 8.3 eV.", "The remaining notes are on the crystal's structure and ground state.", "The magnetic order is undecided, since the lowest states are too close to rank with confidence.", "The gap depends on the order: in r²SCAN and on the same k-points, another state, with opposed spins and no net moment, has a gap that is 0.07 eV wider.", "Without a U, the gap in r²SCAN of a compound with moments on an open d shell can be several times too narrow."]}, "run_times": {"this_property": ["HSE06 single point with band energies (19 atoms, 36 k-points, bands at 6 k-points, spin-polarised): 24 s on 16 vCPUs (AMD EPYC).", "r²SCAN single point with independent-particle optics (19 atoms, 210 k-points, 105-point k-mesh for the optics, 111 bands, k·p interpolation between the k-points, spin-polarised): 63 s on 16 vCPUs (Intel Xeon).", "r²SCAN single point with independent-particle optics (19 atoms, 210 k-points, 1 k-point for the optics, 27 empty bands, spin-polarised): 42 s on 16 vCPUs (AMD EPYC).", "Together these used 34 vCPU-minutes."]}}